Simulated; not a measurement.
{"series": "CCCCHO* → CCCCO* + H*, on the clean faces of conductors", "what_changes": "the face", "about": "These values are gathered from the members' own records, and the series may have further members that aren't given here. A pair of members is compared in the methods that have both. The methods disagree on it if two put it in opposite orders, each by more than any stated margin, and it's otherwise too close to tell if one is within that margin. Signs are counted likewise. A percentage is null where the mean size is within the margin. Agreement between methods doesn't show that they're right.", "quantities": [{"quantity": "the reaction's energy, in eV", "methods_and_checks": ["Plane-wave PAW DFT. rev-vdW-DF2 made the structures and vibrations, from starts that learned potentials proposed, and r²SCAN+rVV10, optB88-vdW and RPBE are single points on those structures. optB88-vdW is close kin to rev-vdW-DF2, so their agreement shows little, and RPBE has no dispersion, so it binds large fragments too weakly. A star marks what is adsorbed. Each fragment is alone in its cell on a clean face, where a film that grows is crowded and rough. Energies are electronic, with no zero-point energy unless they say so. Against 9 binding energies of H, O and small molecules on Ru, Rh and Ir, derived from measurements, the mean absolute error was 0.33 eV (29% of the mean size) in rev-vdW-DF2, 0.49 (43%) in r²SCAN+rVV10, 0.33 (29%) in optB88-vdW and 0.29 (25%) in RPBE. In rev-vdW-DF2, all of them were too strong. RPBE's error is mostly that of NH₃ and two alkanes, which it binds too weakly or not at all. In rev-vdW-DF2, 7 differences between them of over 0.2 eV (0.61 on average) were 25% off, and 100% had the right sign. So rev-vdW-DF2 missed our pass mark (0.2 eV and 25%, with differences under 50% off and 85% right in sign). Trends between faces are barely tested. No measured case had a halogen, a precursor or a large ligand, or was on Mo or a compound."], "members": [{"member": "Mo(110)", "rev-vdW-DF2": 0.35, "r²SCAN+rVV10": 0.36, "optB88-vdW": 0.4, "RPBE": 0.28}, {"member": "Ru(10-11)", "rev-vdW-DF2": 0.14, "r²SCAN+rVV10": 0.11, "optB88-vdW": 0.23, "RPBE": 0.07}], "agreement": {"margin": 0.05, "all methods but RPBE": {"on_each_member's_sign": {"agree": 2, "disagree": 0}, "on_each_pair's_order": {"agree": 1, "disagree": 0}}, "all methods": {"on_each_member's_sign": {"agree": 2, "disagree": 0}, "on_each_pair's_order": {"agree": 1, "disagree": 0}}, "r²SCAN+rVV10 against rev-vdW-DF2": {"on_each_member's_sign": {"agree": 2, "disagree": 0}, "on_each_pair's_order": {"agree": 1, "disagree": 0}, "mean_difference": -0.01, "mean_absolute_difference_as_percent_of_the_mean_size": 8.2, "mean_absolute_difference_in_changes_between_members_as_percent_of_their_mean_size": 19.0}, "optB88-vdW against rev-vdW-DF2": {"on_each_member's_sign": {"agree": 2, "disagree": 0}, "on_each_pair's_order": {"agree": 1, "disagree": 0}, "mean_difference": 0.07, "mean_absolute_difference_as_percent_of_the_mean_size": 28.6, "mean_absolute_difference_in_changes_between_members_as_percent_of_their_mean_size": 19.0}, "RPBE against rev-vdW-DF2": {"on_each_member's_sign": {"agree": 2, "disagree": 0}, "on_each_pair's_order": {"agree": 1, "disagree": 0}, "mean_difference": -0.07, "mean_absolute_difference_as_percent_of_the_mean_size": 28.6, "mean_absolute_difference_in_changes_between_members_as_percent_of_their_mean_size": 0.0}}}, {"quantity": "the barrier, as the rise from the reactants to the highest of them, the top and the products, in eV", "methods_and_checks": ["Plane-wave PAW DFT. rev-vdW-DF2 made the structures and vibrations, from starts that learned potentials proposed, and r²SCAN+rVV10, optB88-vdW and RPBE are single points on those structures. optB88-vdW is close kin to rev-vdW-DF2, so their agreement shows little, and RPBE has no dispersion, so it binds large fragments too weakly. A star marks what is adsorbed. Each fragment is alone in its cell on a clean face, where a film that grows is crowded and rough. Energies are electronic, with no zero-point energy unless they say so. Against 15 barriers of small molecules on Ru, Rh, Ir and NiAl, derived from measurements (three are those of functionals that match molecular beams, one of them RPBE), the mean absolute error was 0.41 eV (46% of the mean size) in rev-vdW-DF2, 0.50 (55%) in r²SCAN+rVV10, 0.35 (39%) in optB88-vdW and 0.16 (18%) in RPBE. On average rev-vdW-DF2 put the 7 from the gas 0.56 eV (77%) too low, the 5 splittings on the surface 0.29 eV (31%) too low and the 3 recombinations 0.28 eV (22%) too high. In rev-vdW-DF2, 29 differences between them of over 0.2 eV (0.87 on average) were 58% off, and 86% had the right sign. So rev-vdW-DF2 missed our pass mark (0.2 eV and 25%, with differences under 50% off and 85% right in sign). RPBE met it. Trends between faces are barely tested. No measured case had a halogen, a precursor or a large ligand, or was on Mo or a silicide."], "members": [{"member": "Mo(110)", "rev-vdW-DF2": 1.24, "r²SCAN+rVV10": 1.3, "optB88-vdW": 1.3, "RPBE": 1.17}, {"member": "Ru(10-11)", "rev-vdW-DF2": 0.8, "r²SCAN+rVV10": 0.83, "optB88-vdW": 0.87, "RPBE": 0.7}], "agreement": {"margin": 0.05, "all methods but RPBE": {"on_each_member's_sign": {"agree": 2, "disagree": 0}, "on_each_pair's_order": {"agree": 1, "disagree": 0}}, "all methods": {"on_each_member's_sign": {"agree": 2, "disagree": 0}, "on_each_pair's_order": {"agree": 1, "disagree": 0}}, "r²SCAN+rVV10 against rev-vdW-DF2": {"on_each_member's_sign": {"agree": 2, "disagree": 0}, "on_each_pair's_order": {"agree": 1, "disagree": 0}, "mean_difference": 0.045, "mean_absolute_difference_as_percent_of_the_mean_size": 4.4, "mean_absolute_difference_in_changes_between_members_as_percent_of_their_mean_size": 6.8}, "optB88-vdW against rev-vdW-DF2": {"on_each_member's_sign": {"agree": 2, "disagree": 0}, "on_each_pair's_order": {"agree": 1, "disagree": 0}, "mean_difference": 0.065, "mean_absolute_difference_as_percent_of_the_mean_size": 6.4, "mean_absolute_difference_in_changes_between_members_as_percent_of_their_mean_size": 2.3}, "RPBE against rev-vdW-DF2": {"on_each_member's_sign": {"agree": 2, "disagree": 0}, "on_each_pair's_order": {"agree": 1, "disagree": 0}, "mean_difference": -0.085, "mean_absolute_difference_as_percent_of_the_mean_size": 8.3, "mean_absolute_difference_in_changes_between_members_as_percent_of_their_mean_size": 6.8}}}]}